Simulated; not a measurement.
{"formula": "Ca2ScNpN4", "space_group": "P2/m", "property": "effective masses", "method": {"name": "r²SCAN without spin–orbit coupling or phonons, as the bare bands' conductivity masses, averaged over each edge's carriers at 300 K", "program": "The DFT code and BoltzTraP2 26.3.1", "known_error": "We have no test on magnets or on f bands, whose masses depend strongly on the functional."}, "notes": ["A carrier's mass is the harmonic mean over directions.", "The distance to the next band is the least at one k-point, among the states within 0.1 eV of the edge.", "A density-of-states mass is that of one band with both spins which would hold as many carriers.", "The moments are held in their order, which a real crystal may have lost at 300 K. Another order, even of nearly the same energy, can halve or double a heavy mass.", "In reality an actinide's 5f bands are much changed by spin–orbit coupling and by correlation, which are left out, so the figures for any edge that is made of them are only a rough guide.", "The remaining notes are on the crystal's structure and ground state.", "A partly filled 5f shell has several states in r²SCAN, and a calculation can end in one that is up to 0.1 eV per atom above the lowest, with another gap and another ranking of the magnetic orders.", "The ground state's moments on neptunium are the spins alone, without the orbital moments that spin–orbit coupling brings. The real moments on neptunium, and their order, may be quite different, or they may vanish.", "r²SCAN puts the filled 5f levels of neptunium too high and the empty ones too low, so the real gap may be much wider than r²SCAN's.", "With spin–orbit coupling a gap in r²SCAN is usually too narrow, so it needn't be nearer the real one than the gap without.", "r²SCAN can choose the wrong magnetic order, or give one to a crystal that really has none."], "caution": "Some of these results are doubtful; see the notes after them.", "values": {"electron_mass_mₑ": 0.42, "electron_masses_by_direction_mₑ": {"along b": 0.23, "at 18° from the normal to the ab plane": 0.49, "at 18° from a": 1.4}, "electron_density_of_states_mass_mₑ": 0.31, "effective_density_of_conduction_states_at_300_K_per_cm3": 4.2e+18, "conduction_bottom_at": "Γ", "distance_to_the_next_conduction_band_of_its_spin_eV": 0.85, "distance_to_the_conduction_bottom_of_the_other_spin_eV": 0.18, "hole_mass_mₑ": 1.7, "hole_masses_by_direction_mₑ": {"along b": 0.61, "at 17° from the normal to the ab plane": 7.7, "at 17° from a": 25}, "hole_density_of_states_mass_mₑ": 2.3, "effective_density_of_valence_states_at_300_K_per_cm3": 9e+19, "valence_top_at": "Γ", "distance_to_the_next_valence_band_of_its_spin_eV": 0.73, "distance_to_the_valence_top_of_the_other_spin_eV": 1.21}, "structure": {"cell": {"a": 5.737, "b": 3.445, "c": 5.887, "beta": 107.47}, "sites": [["Ca", "1a", 0, 0, 0], ["Ca", "1e", 0.5, 0.5, 0], ["Sc", "1f", 0, 0.5, 0.5], ["Np", "1g", 0.5, 0, 0.5], ["N", "2m", 0.2531, 0, 0.7093], ["N", "2n", 0.2547, 0.5, 0.2795]], "relaxed_in": "r²SCAN", "starting_structure": "a calculated one from the Alexandria database"}, "ground_state": {"method": "r²SCAN", "program": "dft", "energy_above_hull_meV_per_atom": 22, "magnetic_order": "ferromagnetic", "kind_of_order_is_decided_in_this_method": false}, "notes_on_the_results": {"notes": ["Spin–orbit coupling, which is left out, takes much of r²SCAN's gap, so the real masses may be far from these, and even several times lighter.", "The gap of these bands, 0.16 eV, is well under HSE06's, 1.69, so a light band's mass is probably too light.", "The remaining notes are on the crystal's structure and ground state.", "The magnetic order is undecided, since the lowest states are too close to rank with confidence.", "The gap depends on the order: in r²SCAN and on the same k-points, another state, with opposed spins and no net moment, has a gap that is 0.11 eV wider."]}, "run_times": {"this_property": ["r²SCAN single point with band energies, 5 runs (8 atoms, 392 k-points, spin-polarised): from 21 s (bands at 126 k-points) to 43 s (bands at 258 k-points) on 16 vCPUs (Intel Xeon), summing to 2.6 min.", "BoltzTraP2, band interpolation and Boltzmann transport (8 atoms, 5 bands, 640 irreducible k-points): 11 s on 4 vCPUs (Intel Xeon).", "Together these used 43 vCPU-minutes."]}}